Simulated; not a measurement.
{"series": "A film of polar (Pca2₁) Hf₀.₅Zr₀.₅O₂ (001), at the polar bulk's lattice, between Ti-ended TiN(111) electrodes", "what_changes": "the film's thickness", "about": "These values are gathered from the members' own records, and the series may have further members that aren't given here. A pair of members is compared in the methods that have both. The methods disagree on it if two put it in opposite orders, each by more than any stated margin, and it's otherwise too close to tell if one is within that margin. Signs are counted likewise. A percentage is null where the mean size is within the margin. Agreement between methods doesn't show that they're right.", "quantities": [{"quantity": "the upward polarisation in the film's middle, as a share of the bulk's at the same strain, after relaxing from the upward state", "methods_and_checks": ["Each is a shorted, periodic stack at 0 K, relaxed in r²SCAN+rVV10 in VASP from one domain, with interfaces that the learned potential PET-MAD proposed. The other methods are single points on that structure. The electrodes are strained onto the film, by amounts and in cells that can differ between members. An alloy is one ordered arrangement. A stack with an electrode of pure Fe, Co or Ni has collinear spin, and any other has no spin, even if it's magnetic. The barriers' changes on switching also miss our mark. Eight are a mean of 0.7 eV (130%) from measured ones, which is worse than guessing no change. SrRuO₃'s screening length on BaTiO₃ is 2.1 and 3.4 times two measured ones. An electrode twice as thick moved two stacks' changes by 0.05 eV (14 and 10%). Faces of nearly the same energy can have very different barriers, and the search can miss a lower one. Between HfO₂, Hf₀.₅Zr₀.₅O₂ and ZrO₂ on one electrode, beyond the usual shift between those films, 30% of the barriers differed by over 0.25 eV (14% of their mean), and the worst by 2.5 eV, which can reverse the change on switching. So such a difference may come from the face that was found, and not from the film or electrode."], "members": [{"member": "4 cation planes", "note": "Polarised upwards: Some of its layers became distorted. Its middle is no longer one crystal: its layers differ, or its cells side by side do, as in domains. So no barrier or polarisation is given. The film is reconstructed at both faces, which can move a barrier by several tenths of an eV. It has doubts on its thinness."}, {"member": "6 cation planes", "note": "The film is reconstructed at the face that the polarisation points towards, which can move a barrier by several tenths of an eV. It has doubts on its thinness.", "r²SCAN+rVV10": 0.83}, {"member": "8 cation planes", "note": "The film is reconstructed at the face that the polarisation points towards, which can move a barrier by several tenths of an eV.", "r²SCAN+rVV10": 0.9}, {"member": "10 cation planes", "note": "The film is reconstructed at the face that the polarisation points towards, which can move a barrier by several tenths of an eV. It has doubts on spin.", "r²SCAN+rVV10": 0.93}]}, {"quantity": "the electron barrier at the top electrode, with the polarisation pointing towards it, with HSE06's band edges, in eV", "methods_and_checks": ["Each is a shorted, periodic stack at 0 K, relaxed in r²SCAN+rVV10 in VASP from one domain, with interfaces that the learned potential PET-MAD proposed. The other methods are single points on that structure. The electrodes are strained onto the film, by amounts and in cells that can differ between members. An alloy is one ordered arrangement. A stack with an electrode of pure Fe, Co or Ni has collinear spin, and any other has no spin, even if it's magnetic. A barrier is the distance from the Fermi level to the film's band edge, extrapolated to its outermost cations along the straight line of the electrostatic potential at its middle's atoms, whose slope is the field. In a polar (001) fluorite that line is fitted with a tail from each face, which falls to 31% a plane, so its field is the one that the middle would have without the faces' distortions. The values with HSE06's edges are r²SCAN+rVV10's, moved by HSE06's shift of the edge in the film's bulk, so for one bulk their changes are r²SCAN+rVV10's own. These ideal interfaces miss our marks against measured ones, which are rough, oxidised and full of defects. Our 52 barriers with HSE06's edges are a mean of 0.6 eV (28%) off, counting three that we couldn't calculate as wholly wrong, and their changes between electrodes 0.47 eV (94%), with 71% of signs right. In GaN the Fermi level always came out too near the valence band, by up to 1.2 eV. In our own tests, HSE06 in the whole stack differed from its edges alone by a mean of 0.15 eV, and by up to 0.7 (25%). An electrode twice as thick moved two stacks' barriers by up to 0.07 eV (3%), and Quantum ESPRESSO matched VASP's PBEsol barriers to a mean of 0.01 eV (under 1%). Faces of nearly the same energy can have very different barriers, and the search can miss a lower one. Between HfO₂, Hf₀.₅Zr₀.₅O₂ and ZrO₂ on one electrode, beyond the usual shift between those films, 30% of the barriers differed by over 0.25 eV (14% of their mean), and the worst by 2.5 eV, which can reverse the change on switching. So such a difference may come from the face that was found, and not from the film or electrode."], "members": [{"member": "8 cation planes", "note": "The film is reconstructed at the face that the polarisation points towards, which can move a barrier by several tenths of an eV.", "HSE06's edges on r²SCAN+rVV10's line-up": 0.81}, {"member": "10 cation planes", "note": "The film is reconstructed at the face that the polarisation points towards, which can move a barrier by several tenths of an eV. It has doubts on spin.", "HSE06's edges on r²SCAN+rVV10's line-up": 0.83}]}, {"quantity": "the electron barrier at the top electrode, with the polarisation pointing towards it, in eV", "methods_and_checks": ["Each is a shorted, periodic stack at 0 K, relaxed in r²SCAN+rVV10 in VASP from one domain, with interfaces that the learned potential PET-MAD proposed. The other methods are single points on that structure. The electrodes are strained onto the film, by amounts and in cells that can differ between members. An alloy is one ordered arrangement. A stack with an electrode of pure Fe, Co or Ni has collinear spin, and any other has no spin, even if it's magnetic. A barrier is the distance from the Fermi level to the film's band edge, extrapolated to its outermost cations along the straight line of the electrostatic potential at its middle's atoms, whose slope is the field. In a polar (001) fluorite that line is fitted with a tail from each face, which falls to 31% a plane, so its field is the one that the middle would have without the faces' distortions. These ideal interfaces miss our marks against measured ones, which are rough, oxidised and full of defects. Our 52 barriers with HSE06's edges are a mean of 0.6 eV (28%) off, counting three that we couldn't calculate as wholly wrong, and their changes between electrodes 0.47 eV (94%), with 71% of signs right. In GaN the Fermi level always came out too near the valence band, by up to 1.2 eV. In our own tests, HSE06 in the whole stack differed from its edges alone by a mean of 0.15 eV, and by up to 0.7 (25%). An electrode twice as thick moved two stacks' barriers by up to 0.07 eV (3%), and Quantum ESPRESSO matched VASP's PBEsol barriers to a mean of 0.01 eV (under 1%). Faces of nearly the same energy can have very different barriers, and the search can miss a lower one. Between HfO₂, Hf₀.₅Zr₀.₅O₂ and ZrO₂ on one electrode, beyond the usual shift between those films, 30% of the barriers differed by over 0.25 eV (14% of their mean), and the worst by 2.5 eV, which can reverse the change on switching. So such a difference may come from the face that was found, and not from the film or electrode."], "members": [{"member": "8 cation planes", "note": "The film is reconstructed at the face that the polarisation points towards, which can move a barrier by several tenths of an eV.", "r²SCAN+rVV10": 0.39, "PBEsol": 0.31, "LDA": 0.3, "RPBE": 0.32, "TASK": 0.51}, {"member": "10 cation planes", "note": "The film is reconstructed at the face that the polarisation points towards, which can move a barrier by several tenths of an eV. It has doubts on spin.", "r²SCAN+rVV10": 0.41, "PBEsol": 0.33, "LDA": 0.33, "RPBE": 0.35, "TASK": 0.5}], "agreement": {"margin": 0.05, "all methods": {"on_each_member's_sign": {"agree": 2, "disagree": 0}, "on_each_pair's_order": {"agree": 0, "disagree": 0, "too_close_to_tell": 1}}, "PBEsol against r²SCAN+rVV10": {"on_each_member's_sign": {"agree": 2, "disagree": 0}, "on_each_pair's_order": {"agree": 0, "disagree": 0, "too_close_to_tell": 1}, "mean_difference": -0.08, "mean_absolute_difference_as_percent_of_the_mean_size": 20.0, "mean_absolute_difference_in_changes_between_members_as_percent_of_their_mean_size": null}, "LDA against r²SCAN+rVV10": {"on_each_member's_sign": {"agree": 2, "disagree": 0}, "on_each_pair's_order": {"agree": 0, "disagree": 0, "too_close_to_tell": 1}, "mean_difference": -0.085, "mean_absolute_difference_as_percent_of_the_mean_size": 21.2, "mean_absolute_difference_in_changes_between_members_as_percent_of_their_mean_size": null}, "RPBE against r²SCAN+rVV10": {"on_each_member's_sign": {"agree": 2, "disagree": 0}, "on_each_pair's_order": {"agree": 0, "disagree": 0, "too_close_to_tell": 1}, "mean_difference": -0.065, "mean_absolute_difference_as_percent_of_the_mean_size": 16.2, "mean_absolute_difference_in_changes_between_members_as_percent_of_their_mean_size": null}, "TASK against r²SCAN+rVV10": {"on_each_member's_sign": {"agree": 2, "disagree": 0}, "on_each_pair's_order": {"agree": 0, "disagree": 0, "too_close_to_tell": 1}, "mean_difference": 0.105, "mean_absolute_difference_as_percent_of_the_mean_size": 26.3, "mean_absolute_difference_in_changes_between_members_as_percent_of_their_mean_size": null}}}, {"quantity": "the electron barrier at the top electrode, with the polarisation pointing away from it, with HSE06's band edges, in eV", "methods_and_checks": ["Each is a shorted, periodic stack at 0 K, relaxed in r²SCAN+rVV10 in VASP from one domain, with interfaces that the learned potential PET-MAD proposed. The other methods are single points on that structure. The electrodes are strained onto the film, by amounts and in cells that can differ between members. An alloy is one ordered arrangement. A stack with an electrode of pure Fe, Co or Ni has collinear spin, and any other has no spin, even if it's magnetic. A barrier is the distance from the Fermi level to the film's band edge, extrapolated to its outermost cations along the straight line of the electrostatic potential at its middle's atoms, whose slope is the field. In a polar (001) fluorite that line is fitted with a tail from each face, which falls to 31% a plane, so its field is the one that the middle would have without the faces' distortions. The values with HSE06's edges are r²SCAN+rVV10's, moved by HSE06's shift of the edge in the film's bulk, so for one bulk their changes are r²SCAN+rVV10's own. These ideal interfaces miss our marks against measured ones, which are rough, oxidised and full of defects. Our 52 barriers with HSE06's edges are a mean of 0.6 eV (28%) off, counting three that we couldn't calculate as wholly wrong, and their changes between electrodes 0.47 eV (94%), with 71% of signs right. In GaN the Fermi level always came out too near the valence band, by up to 1.2 eV. In our own tests, HSE06 in the whole stack differed from its edges alone by a mean of 0.15 eV, and by up to 0.7 (25%). An electrode twice as thick moved two stacks' barriers by up to 0.07 eV (3%), and Quantum ESPRESSO matched VASP's PBEsol barriers to a mean of 0.01 eV (under 1%). Faces of nearly the same energy can have very different barriers, and the search can miss a lower one. Between HfO₂, Hf₀.₅Zr₀.₅O₂ and ZrO₂ on one electrode, beyond the usual shift between those films, 30% of the barriers differed by over 0.25 eV (14% of their mean), and the worst by 2.5 eV, which can reverse the change on switching. So such a difference may come from the face that was found, and not from the film or electrode."], "members": [{"member": "8 cation planes", "note": "The film is reconstructed at the face that the polarisation points towards, which can move a barrier by several tenths of an eV.", "HSE06's edges on r²SCAN+rVV10's line-up": 1.35}, {"member": "10 cation planes", "note": "The film is reconstructed at the face that the polarisation points towards, which can move a barrier by several tenths of an eV. It has doubts on spin.", "HSE06's edges on r²SCAN+rVV10's line-up": 1.31}]}, {"quantity": "the electron barrier at the top electrode, with the polarisation pointing away from it, in eV", "methods_and_checks": ["Each is a shorted, periodic stack at 0 K, relaxed in r²SCAN+rVV10 in VASP from one domain, with interfaces that the learned potential PET-MAD proposed. The other methods are single points on that structure. The electrodes are strained onto the film, by amounts and in cells that can differ between members. An alloy is one ordered arrangement. A stack with an electrode of pure Fe, Co or Ni has collinear spin, and any other has no spin, even if it's magnetic. A barrier is the distance from the Fermi level to the film's band edge, extrapolated to its outermost cations along the straight line of the electrostatic potential at its middle's atoms, whose slope is the field. In a polar (001) fluorite that line is fitted with a tail from each face, which falls to 31% a plane, so its field is the one that the middle would have without the faces' distortions. These ideal interfaces miss our marks against measured ones, which are rough, oxidised and full of defects. Our 52 barriers with HSE06's edges are a mean of 0.6 eV (28%) off, counting three that we couldn't calculate as wholly wrong, and their changes between electrodes 0.47 eV (94%), with 71% of signs right. In GaN the Fermi level always came out too near the valence band, by up to 1.2 eV. In our own tests, HSE06 in the whole stack differed from its edges alone by a mean of 0.15 eV, and by up to 0.7 (25%). An electrode twice as thick moved two stacks' barriers by up to 0.07 eV (3%), and Quantum ESPRESSO matched VASP's PBEsol barriers to a mean of 0.01 eV (under 1%). Faces of nearly the same energy can have very different barriers, and the search can miss a lower one. Between HfO₂, Hf₀.₅Zr₀.₅O₂ and ZrO₂ on one electrode, beyond the usual shift between those films, 30% of the barriers differed by over 0.25 eV (14% of their mean), and the worst by 2.5 eV, which can reverse the change on switching. So such a difference may come from the face that was found, and not from the film or electrode."], "members": [{"member": "8 cation planes", "note": "The film is reconstructed at the face that the polarisation points towards, which can move a barrier by several tenths of an eV.", "r²SCAN+rVV10": 0.93, "PBEsol": 0.78, "LDA": 0.76, "RPBE": 0.82, "TASK": 1.14}, {"member": "10 cation planes", "note": "The film is reconstructed at the face that the polarisation points towards, which can move a barrier by several tenths of an eV. It has doubts on spin.", "r²SCAN+rVV10": 0.89, "PBEsol": 0.75, "LDA": 0.71, "RPBE": 0.78, "TASK": 1.12}], "agreement": {"margin": 0.05, "all methods": {"on_each_member's_sign": {"agree": 2, "disagree": 0}, "on_each_pair's_order": {"agree": 0, "disagree": 0, "too_close_to_tell": 1}}, "PBEsol against r²SCAN+rVV10": {"on_each_member's_sign": {"agree": 2, "disagree": 0}, "on_each_pair's_order": {"agree": 0, "disagree": 0, "too_close_to_tell": 1}, "mean_difference": -0.145, "mean_absolute_difference_as_percent_of_the_mean_size": 15.9, "mean_absolute_difference_in_changes_between_members_as_percent_of_their_mean_size": null}, "LDA against r²SCAN+rVV10": {"on_each_member's_sign": {"agree": 2, "disagree": 0}, "on_each_pair's_order": {"agree": 0, "disagree": 0, "too_close_to_tell": 1}, "mean_difference": -0.175, "mean_absolute_difference_as_percent_of_the_mean_size": 19.2, "mean_absolute_difference_in_changes_between_members_as_percent_of_their_mean_size": null}, "RPBE against r²SCAN+rVV10": {"on_each_member's_sign": {"agree": 2, "disagree": 0}, "on_each_pair's_order": {"agree": 0, "disagree": 0, "too_close_to_tell": 1}, "mean_difference": -0.11, "mean_absolute_difference_as_percent_of_the_mean_size": 12.1, "mean_absolute_difference_in_changes_between_members_as_percent_of_their_mean_size": null}, "TASK against r²SCAN+rVV10": {"on_each_member's_sign": {"agree": 2, "disagree": 0}, "on_each_pair's_order": {"agree": 0, "disagree": 0, "too_close_to_tell": 1}, "mean_difference": 0.22, "mean_absolute_difference_as_percent_of_the_mean_size": 24.2, "mean_absolute_difference_in_changes_between_members_as_percent_of_their_mean_size": null}}}, {"quantity": "the top electrode's electron barrier with the polarisation pointing away from it, less that with it pointing towards it, in eV", "methods_and_checks": ["Each is a shorted, periodic stack at 0 K, relaxed in r²SCAN+rVV10 in VASP from one domain, with interfaces that the learned potential PET-MAD proposed. The other methods are single points on that structure. The electrodes are strained onto the film, by amounts and in cells that can differ between members. An alloy is one ordered arrangement. A stack with an electrode of pure Fe, Co or Ni has collinear spin, and any other has no spin, even if it's magnetic. A barrier is the distance from the Fermi level to the film's band edge, extrapolated to its outermost cations along the straight line of the electrostatic potential at its middle's atoms, whose slope is the field. In a polar (001) fluorite that line is fitted with a tail from each face, which falls to 31% a plane, so its field is the one that the middle would have without the faces' distortions. A cubic electrode on a perovskite starts from one registry in both polarities, and otherwise each polarity has its own lowest interfaces. A change in their bonding can outweigh the imperfect screening, and reverse the sign. The barriers' changes on switching also miss our mark. Eight are a mean of 0.7 eV (130%) from measured ones, which is worse than guessing no change. SrRuO₃'s screening length on BaTiO₃ is 2.1 and 3.4 times two measured ones. An electrode twice as thick moved two stacks' changes by 0.05 eV (14 and 10%). Faces of nearly the same energy can have very different barriers, and the search can miss a lower one. Between HfO₂, Hf₀.₅Zr₀.₅O₂ and ZrO₂ on one electrode, beyond the usual shift between those films, 30% of the barriers differed by over 0.25 eV (14% of their mean), and the worst by 2.5 eV, which can reverse the change on switching. So such a difference may come from the face that was found, and not from the film or electrode."], "members": [{"member": "8 cation planes", "note": "The film is reconstructed at the face that the polarisation points towards, which can move a barrier by several tenths of an eV.", "r²SCAN+rVV10": 0.54, "PBEsol": 0.47, "LDA": 0.46, "RPBE": 0.5, "TASK": 0.64}, {"member": "10 cation planes", "note": "The film is reconstructed at the face that the polarisation points towards, which can move a barrier by several tenths of an eV. It has doubts on spin.", "r²SCAN+rVV10": 0.48, "PBEsol": 0.42, "LDA": 0.37, "RPBE": 0.43, "TASK": 0.61}], "agreement": {"margin": 0.05, "all methods": {"on_each_member's_sign": {"agree": 2, "disagree": 0}, "on_each_pair's_order": {"agree": 0, "disagree": 0, "too_close_to_tell": 1}}, "PBEsol against r²SCAN+rVV10": {"on_each_member's_sign": {"agree": 2, "disagree": 0}, "on_each_pair's_order": {"agree": 0, "disagree": 0, "too_close_to_tell": 1}, "mean_difference": -0.065, "mean_absolute_difference_as_percent_of_the_mean_size": 12.7, "mean_absolute_difference_in_changes_between_members_as_percent_of_their_mean_size": 16.7}, "LDA against r²SCAN+rVV10": {"on_each_member's_sign": {"agree": 2, "disagree": 0}, "on_each_pair's_order": {"agree": 1, "disagree": 0}, "mean_difference": -0.095, "mean_absolute_difference_as_percent_of_the_mean_size": 18.6, "mean_absolute_difference_in_changes_between_members_as_percent_of_their_mean_size": 50.0}, "RPBE against r²SCAN+rVV10": {"on_each_member's_sign": {"agree": 2, "disagree": 0}, "on_each_pair's_order": {"agree": 1, "disagree": 0}, "mean_difference": -0.045, "mean_absolute_difference_as_percent_of_the_mean_size": 8.8, "mean_absolute_difference_in_changes_between_members_as_percent_of_their_mean_size": 16.7}, "TASK against r²SCAN+rVV10": {"on_each_member's_sign": {"agree": 2, "disagree": 0}, "on_each_pair's_order": {"agree": 0, "disagree": 0, "too_close_to_tell": 1}, "mean_difference": 0.115, "mean_absolute_difference_as_percent_of_the_mean_size": 22.5, "mean_absolute_difference_in_changes_between_members_as_percent_of_their_mean_size": 50.0}}}, {"quantity": "the top electrode's effective screening length, in Å", "methods_and_checks": ["Each is a shorted, periodic stack at 0 K, relaxed in r²SCAN+rVV10 in VASP from one domain, with interfaces that the learned potential PET-MAD proposed. The other methods are single points on that structure. The electrodes are strained onto the film, by amounts and in cells that can differ between members. An alloy is one ordered arrangement. A stack with an electrode of pure Fe, Co or Ni has collinear spin, and any other has no spin, even if it's magnetic. A barrier is the distance from the Fermi level to the film's band edge, extrapolated to its outermost cations along the straight line of the electrostatic potential at its middle's atoms, whose slope is the field. In a polar (001) fluorite that line is fitted with a tail from each face, which falls to 31% a plane, so its field is the one that the middle would have without the faces' distortions. The effective screening length is ε₀ times the barrier's change on switching, over the displacement field's. A cubic electrode on a perovskite starts from one registry in both polarities, and otherwise each polarity has its own lowest interfaces. A change in their bonding can outweigh the imperfect screening, and reverse the sign. The barriers' changes on switching also miss our mark. Eight are a mean of 0.7 eV (130%) from measured ones, which is worse than guessing no change. SrRuO₃'s screening length on BaTiO₃ is 2.1 and 3.4 times two measured ones. An electrode twice as thick moved two stacks' changes by 0.05 eV (14 and 10%). Faces of nearly the same energy can have very different barriers, and the search can miss a lower one. Between HfO₂, Hf₀.₅Zr₀.₅O₂ and ZrO₂ on one electrode, beyond the usual shift between those films, 30% of the barriers differed by over 0.25 eV (14% of their mean), and the worst by 2.5 eV, which can reverse the change on switching. So such a difference may come from the face that was found, and not from the film or electrode."], "members": [{"member": "8 cation planes", "note": "The film is reconstructed at the face that the polarisation points towards, which can move a barrier by several tenths of an eV.", "r²SCAN+rVV10": 0.05}, {"member": "10 cation planes", "note": "The film is reconstructed at the face that the polarisation points towards, which can move a barrier by several tenths of an eV. It has doubts on spin.", "r²SCAN+rVV10": 0.042}]}, {"quantity": "the field along the polarisation, in MV/cm", "methods_and_checks": ["Each is a shorted, periodic stack at 0 K, relaxed in r²SCAN+rVV10 in VASP from one domain, with interfaces that the learned potential PET-MAD proposed. The other methods are single points on that structure. The electrodes are strained onto the film, by amounts and in cells that can differ between members. An alloy is one ordered arrangement. A stack with an electrode of pure Fe, Co or Ni has collinear spin, and any other has no spin, even if it's magnetic. A barrier is the distance from the Fermi level to the film's band edge, extrapolated to its outermost cations along the straight line of the electrostatic potential at its middle's atoms, whose slope is the field. In a polar (001) fluorite that line is fitted with a tail from each face, which falls to 31% a plane, so its field is the one that the middle would have without the faces' distortions. A cubic electrode on a perovskite starts from one registry in both polarities, and otherwise each polarity has its own lowest interfaces. A change in their bonding can outweigh the imperfect screening, and reverse the sign. The barriers' changes on switching also miss our mark. Eight are a mean of 0.7 eV (130%) from measured ones, which is worse than guessing no change. SrRuO₃'s screening length on BaTiO₃ is 2.1 and 3.4 times two measured ones. An electrode twice as thick moved two stacks' changes by 0.05 eV (14 and 10%). Faces of nearly the same energy can have very different barriers, and the search can miss a lower one. Between HfO₂, Hf₀.₅Zr₀.₅O₂ and ZrO₂ on one electrode, beyond the usual shift between those films, 30% of the barriers differed by over 0.25 eV (14% of their mean), and the worst by 2.5 eV, which can reverse the change on switching. So such a difference may come from the face that was found, and not from the film or electrode."], "members": [{"member": "8 cation planes", "note": "The film is reconstructed at the face that the polarisation points towards, which can move a barrier by several tenths of an eV.", "r²SCAN+rVV10": -3.09, "PBEsol": -2.68, "LDA": -2.63, "RPBE": -2.86, "TASK": -3.66}, {"member": "10 cation planes", "note": "The film is reconstructed at the face that the polarisation points towards, which can move a barrier by several tenths of an eV. It has doubts on spin.", "r²SCAN+rVV10": -2.13, "PBEsol": -1.88, "LDA": -1.67, "RPBE": -1.89, "TASK": -2.73}], "agreement": {"margin": 0.3, "all methods": {"on_each_member's_sign": {"agree": 2, "disagree": 0}, "on_each_pair's_order": {"agree": 1, "disagree": 0}}, "PBEsol against r²SCAN+rVV10": {"on_each_member's_sign": {"agree": 2, "disagree": 0}, "on_each_pair's_order": {"agree": 1, "disagree": 0}, "mean_difference": 0.33, "mean_absolute_difference_as_percent_of_the_mean_size": 12.6, "mean_absolute_difference_in_changes_between_members_as_percent_of_their_mean_size": 16.7}, "LDA against r²SCAN+rVV10": {"on_each_member's_sign": {"agree": 2, "disagree": 0}, "on_each_pair's_order": {"agree": 1, "disagree": 0}, "mean_difference": 0.46, "mean_absolute_difference_as_percent_of_the_mean_size": 17.6, "mean_absolute_difference_in_changes_between_members_as_percent_of_their_mean_size": 0.0}, "RPBE against r²SCAN+rVV10": {"on_each_member's_sign": {"agree": 2, "disagree": 0}, "on_each_pair's_order": {"agree": 1, "disagree": 0}, "mean_difference": 0.235, "mean_absolute_difference_as_percent_of_the_mean_size": 9.0, "mean_absolute_difference_in_changes_between_members_as_percent_of_their_mean_size": 1.0}, "TASK against r²SCAN+rVV10": {"on_each_member's_sign": {"agree": 2, "disagree": 0}, "on_each_pair's_order": {"agree": 1, "disagree": 0}, "mean_difference": -0.585, "mean_absolute_difference_as_percent_of_the_mean_size": 22.4, "mean_absolute_difference_in_changes_between_members_as_percent_of_their_mean_size": 3.1}}}]}